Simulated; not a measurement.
{"formula": "Ba3Co3(TeO6)(PO4)2", "space_group": "P321", "property": "dielectric response", "method": {"name": "r²SCAN+U (U = 2.3 eV on Co) finite displacements for the vibrations and the Born charges, by forces and Berry phases, and HSE06 perturbation theory for the electronic permittivity, at 0 K, in its magnetic order and averaged over that order's domains", "program": "dft", "known_error": "In our tests of this method on magnetic insulators in which HSE06 gave a value, most of them with a U, the electronic permittivity was typically 5% from the measured one (12 crystals, whose mean errors reached 10%), and the static one typically 7% (15, many measured at room temperature, whose mean errors reached 21%)."}, "notes": ["Perturbation theory here doesn't take r²SCAN with spin, so the electronic permittivity is HSE06's, on the same structure.", "The indices and the reflectance, at normal incidence, hold well below the gap and above the vibrations, and the polarisability is by Clausius and Mossotti's relation. A single permittivity is a mean over directions, and the single index and the reflectance follow from the mean electronic permittivity. The principal indices are listed lowest first, and the birefringence is their spread.", "Tensors have x along a and y in the plane of a and b, and a Born tensor is that of the atom at its site's listed position, with a row for each direction of the field. An element's sites are numbered in the structure's order.", "The listed frequencies are harmonic, at Γ and transverse, with each degenerate set given once. Stability away from Γ wasn't calculated.", "The static permittivity is for a cell that keeps its shape, so it leaves out any part from a piezoelectric strain.", "The values leave out spin–orbit coupling.", "The remaining notes are on the crystal's structure and ground state.", "In our tests on oxides, the gap in r²SCAN with a U missed measured ones by 0.5 eV on average, and was about as often too wide as too narrow.", "r²SCAN+U can choose the wrong magnetic order, or give one to a crystal that really has none."], "values": {"static_permittivity": 11.0, "electronic_permittivity": 3.14, "ionic_permittivity": 7.91, "refractive_index": 1.77, "principal_refractive_indices": [1.757, 1.757, 1.799], "birefringence": 0.042, "reflectance_below_the_gap": 0.077, "electronic_polarisability_Å3_per_formula_unit": 33.0, "static_permittivity_tensor": [[9.68, 0, 0], [0, 9.68, 0], [0, 0, 13.8]], "electronic_permittivity_tensor": [[3.09, 0, 0], [0, 3.09, 0], [0, 0, 3.24]], "born_charges_e": [{"site": "Ba", "mean": 2.73, "tensor": [[3.08, 0, 0], [0, 2.55, 0.12], [0, 0.05, 2.56]]}, {"site": "Co", "mean": 2.18, "tensor": [[2.15, 0, 0], [0, 1.93, -0.09], [0, 0.22, 2.45]]}, {"site": "P", "mean": 3.55, "tensor": [[3.59, -0.05, 0], [0.05, 3.59, 0], [0, 0, 3.47]]}, {"site": "Te", "mean": 4.81, "tensor": [[4.46, 0, 0], [0, 4.46, 0], [0, 0, 5.52]]}, {"site": "O1", "mean": -1.81, "tensor": [[-1.46, 0.04, 0], [-0.04, -1.46, 0], [0, 0, -2.49]]}, {"site": "O2", "mean": -1.94, "tensor": [[-1.57, 0.12, -0.37], [0.15, -2.03, -0.31], [-0.39, -0.33, -2.23]]}, {"site": "O3", "mean": -1.89, "tensor": [[-2.71, 0.31, 0.25], [0.32, -1.45, 0.04], [0.22, 0.01, -1.53]]}], "infrared_active_frequencies_cm-1": [65, 69, 88, 89, 94, 119, 120, 134, 139, 167, 172, 195, 198, 200, 243, 262, 273, 333, 341, 426, 427, 468, 496, 530, 547, 580, 592, 616, 623, 674, 948, 989, 1024, 1054], "permittivity_that_each_adds": [2.28, 0.57, 0.0, 0.03, 0.0, 0.01, 0.08, 1.36, 0.03, 0.7, 0.31, 0.6, 0.03, 0.05, 0.02, 0.52, 0.0, 0.04, 0.06, 0.04, 0.03, 0.01, 0.16, 0.25, 0.06, 0.04, 0.13, 0.11, 0.1, 0.03, 0.0, 0.13, 0.07, 0.08], "other_optical_frequencies_cm-1": [96, 148, 168, 193, 283, 542, 600, 701, 950, 1063], "highest_polar_longitudinal_frequency_cm-1": 1097}, "structure": {"cell": {"a": 8.497, "c": 5.322}, "sites": [["Ba", "3e", 0.4363, 0, 0], ["Co", "3f", 0.7636, 0, 0.5], ["P", "2d", "1/3", "2/3", 0.5384], ["Te", "1a", 0, 0, 0], ["O", "2d", "1/3", "2/3", 0.2512], ["O", "6g", 0.0938, 0.2146, 0.2088], ["O", "6g", 0.1899, 0.7093, 0.6485]], "relaxed_in": "r²SCAN+U (U = 2.3 eV on Co)", "starting_structure": "a calculated one from the Alexandria database"}, "ground_state": {"method": "r²SCAN+U", "program": "dft", "energy_above_hull_meV_per_atom": 1, "magnetic_order": "antiferromagnetic"}, "notes_on_the_results": {"notes": ["Of the 7.91 that the ions add to the mean permittivity, 2.28 comes from the vibration at 65 cm⁻¹ (kinetic energy 56% O, 27% Ba and 16% Te), 1.36 from that at 134 cm⁻¹ (33% O, 32% Ba and 25% Te) and 0.70 from that at 167 cm⁻¹ (68% O, 11% Ba and 11% P). The polar vibrations' mean frequency, weighted by what each adds and taken over inverse squares, is 98 cm⁻¹.", "The lowest optical vibration's kinetic energy is 56% O, 27% Ba and 16% Te, and the highest one's 56% O and 44% P.", "For comparison, the crystal was relaxed again and calculated wholly in PBEsol, with a U of 3.32 eV on Co. Its volume there is 1.4% smaller. Its gap on the k-mesh is then 2.83 eV. That gives a mean electronic permittivity of 3.61 and a static one of 12.4, with the lowest vibration at 61 cm⁻¹. That relaxation, and any run in PBEsol with phonons or Berry phases, count in this record's times, but not in its values."]}, "run_times": {"this_property": ["r²SCAN+U finite-difference Γ-point phonons with their ground state (46 atoms, 16 k-points, spin-polarised): 75 min on 16 vCPUs (Intel Xeon).", "r²SCAN+U single point with Berry-phase polarisation, 70 runs (46 atoms, 3×3×3 k-mesh, spin-polarised): 29 s to 2.7 min each on 16 vCPUs, summing to 82 min.", "HSE06 single point (46 atoms, 9 k-points, spin-polarised): 15 min on 16 vCPUs (AMD EPYC).", "HSE06 DFPT permittivity and Born charges with their ground state (46 atoms, 9 k-points, further k-points of its own for the field's response, spin-polarised): 29 min on 32 vCPUs (Intel Xeon).", "PBEsol+U single point, 3 runs (46 atoms, spin-polarised): from 13 s (16 k-points) to 46 s (72 k-points) on 16 vCPUs (AMD EPYC), summing to 76 s.", "PBEsol+U search for the lowest filling of the orbitals (46 atoms, 9 k-points, spin-polarised, light settings): 67 s on 16 vCPUs (AMD EPYC).", "PBEsol+U relaxation (46 atoms, 16 k-points, spin-polarised, 6 steps): 32 s on 16 vCPUs (AMD EPYC).", "PBEsol+U single point with band energies, 2 runs (46 atoms, 72 k-points, spin-polarised): 70 s (bands at 21 k-points) and 1.7 min (bands at 59 k-points) on 16 vCPUs (AMD EPYC).", "PBEsol+U DFPT Γ-point phonons, permittivity and Born charges with their ground state (46 atoms, 30 k-points, further k-points of its own for the field's response, spin-polarised): 27 min on 16 vCPUs (Intel Xeon).", "Together these used 70 vCPU-hours."]}}